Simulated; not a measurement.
{"formula": "NbCl4", "space_group": "C2/m", "property": "large polarons", "method": {"name": "r²SCAN+rVV10, by Fröhlich's model and Feynman's solution of it, from the band masses, the Born charges and the vibrations at Γ, with the response to a field in r²SCAN", "program": "dft", "known_error": "In our tests on six simple semiconductors and halides, the electrons' coupling lay within 20% of the value that follows from measurements in five (listed by Devreese, arXiv:cond-mat/0004497) and was half of it in CuCl (whose measured phonon we took from memory), and holes, edges of d or f bands and compounds of Pb, Bi or Po weren't tested."}, "notes": ["Masses are in electron masses, at the polar phonons' energy from each band edge, and α is the Fröhlich coupling. The model leaves out short-range forces, which can trap a carrier whatever its α.", "Here k is in the reciprocal vectors of the cell that is given.", "The remaining notes are on the crystal's structure and ground state.", "The gap of a halide in r²SCAN+rVV10 is typically 25 to 35% too narrow, by our tests."], "caution": "Some of these results are doubtful; see the notes after them.", "values": {"electron_frohlich_coupling": 3.04, "electron_polaron_binding_meV": 87, "electron_polaron_mass_m_e": 5.1, "hole_frohlich_coupling": 9.41, "hole_polaron_binding_meV": null, "hole_polaron_mass_m_e": null, "mean_longitudinal_polar_phonon_meV": 27}, "structure": {"cell": {"a": 11.724, "b": 6.801, "c": 8.185, "beta": 131.88}, "sites": [["Nb", "4g", 0, 0.2194, 0], ["Cl", "4i", 0.2175, 0, 0.1807], ["Cl", "4i", 0.3099, 0, 0.8416], ["Cl", "8j", 0.0308, 0.2448, 0.3087]], "relaxed_in": "r²SCAN+rVV10", "starting_structure": "a measured one from the Crystallography Open Database"}, "ground_state": {"method": "r²SCAN+rVV10", "program": "dft", "energy_above_hull_meV_per_atom": 0, "magnetic_order": "none"}, "notes_on_the_results": {"notes": ["ε∞ is 4.30 and ε₀ is 7.19, and 1/ε∞ − 1/ε₀, as a mean over directions, is 0.0829. The longitudinal polar modes that screen most lie between 13 and 53 meV. One mean stands for them only roughly.", "Electrons, at Γ: the conductivity mass is 2.4, and α uses ⟨√m⟩² = 2.6. Summed over the polar modes, α is 3.04, and with a mean phonon of 28 meV the length √(ħ/2mω) is 7.3 Å. The polaron is bound by 87.5 meV, and its mass is 5.1. With the band's anisotropy, the coupling is taken to add to the polaron's mass as α = 3.48 would in a round band. By direction and band, the masses run from about 1.5 to 6.3 or more, so one mass stands for them only roughly.", "Holes, at a point near k = (0.5, 0.17, −0.67): the conductivity mass is 20, and α uses ⟨√m⟩² = 25. Summed over the polar modes, α is 9.41, and with a mean phonon of 27 meV the length √(ħ/2mω) is 2.4 Å. The polaron is bound by 335 meV, and its mass is 3400. With the band's anisotropy, the coupling is taken to add to the polaron's mass as α = 10.80 would in a round band. By direction and band, the masses run from about 12 to 41 or more, so one mass stands for them only roughly. The polaron's binding and mass count as no value, since so strongly coupled a carrier may well trap itself and hop, which a large polaron's model doesn't describe.", "With so narrow a calculated gap, ε∞ and a light band's mass can be far off, and the polarons' values with them."]}, "run_times": {"this_property": ["r²SCAN+rVV10 finite-difference Γ-point phonons with their ground state (10 atoms, 96 k-points): 69 s on 16 vCPUs (AMD EPYC).", "r²SCAN DFPT permittivity and Born charges with their ground state (10 atoms, 96 k-points, further k-points of its own for the field's response): 16 s on 16 vCPUs (AMD EPYC).", "r²SCAN+rVV10 single point with band energies, 2 runs (10 atoms, 45 k-points): 9 s (bands at 105 k-points) and 13 s (bands at 393 k-points) on 16 vCPUs (AMD EPYC).", "r²SCAN+rVV10 single point with band energies (10 atoms, 45 k-points, bands at 1 k-point): 7 s on 4 vCPUs (AMD EPYC).", "Together these used 29 vCPU-minutes."]}}